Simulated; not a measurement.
{"formula": "SrPd2Zn9", "space_group": "I4_1/amd", "property": "relaxed structure and formation energy", "method": {"name": "r²SCAN", "program": "dft", "known_error": "On alloys and other crystals with few anions or none in our tests, it missed measured formation enthalpies by 0.05 eV per atom and volumes by 1.5% on average. Its competing phases and elements may have used any of our builds. Put on one zero, their energies agreed within 0.13 meV per atom in nine of ten, but about one magnetic run in fifty ended in another state."}, "notes": ["A learned potential took the relaxation's first steps, and DFT finished it. No distortion of lower symmetry was looked for, except any that an order of spins or orbitals brings, so the crystal may be unstable against one.", "The hull is built from a list of measured and predicted phases of these elements, in the same method. Most of those were relaxed by a learned potential and then loosely by DFT, which in a few left the potential's cell as it was.", "In our tests the cohesive energies of 22 transition metals missed by 0.4 eV per atom on average, and a compound carries its elements' errors in proportion.", "The states at the Fermi level are averaged over about 0.1 eV.", "A label such as Zn1 counts that element's sites, in the structure's order.", "The formation energy is relative to fcc Sr (ferromagnetic in r²SCAN, unlike the real metal; the moments lower that metal by about 8 meV per Sr atom), fcc Pd (ferromagnetic in r²SCAN, unlike the real metal; the moments lower that metal by about 10 meV per Pd atom) and hcp Zn.", "Our list of phases has no other structure of this formula, so none was compared."], "values": {"formation_energy_eV_per_atom": -0.36, "energy_above_hull_meV_per_atom": 6, "cohesive_energy_eV_per_atom": 2.3, "band_gap_eV": 0.0, "states_at_fermi_level_per_eV_per_atom": 0.49, "unenhanced_sommerfeld_coefficient_mJ_per_K2_per_mol_of_atoms": 1.15, "density_g_per_cm3": 7.58, "volume_Å3_per_atom": 16.23, "magnetic_order": "none", "dimensions_of_bonding": 3, "is_polar": false, "nearest_neighbours_Å": {"Pd–Zn": 2.59, "Sr–Zn": 3.35}, "neighbours": {"Sr": "18 Zn (8 at 3.35, 8 at 3.37 and 2 at 3.47 Å) and 4 Pd at 3.71 Å", "Pd": "10 Zn (4 at 2.59, 4 at 2.63 and 2 at 2.79 Å) and 2 Sr at 3.71 Å", "Zn1": "4 Pd at 2.79 Å, 8 Zn at 2.89 Å and 2 Sr at 3.47 Å", "Zn2": "2 Pd at 2.59 and 2.63 Å, 8 Zn at 2.61 to 2.95 Å and 2 Sr at 3.35 and 3.37 Å"}, "lowest_mixture_of_other_formulas": [{"formula": "Sr4Zn51", "space_group": "R-3", "share_of_atoms": 0.585, "formation_energy_eV_per_atom": -0.219, "structure_is_from": "the Materials Project"}, {"formula": "SrPd2Zn3", "space_group": "P6/mmm", "share_of_atoms": 0.245, "formation_energy_eV_per_atom": -0.558, "structure_is_from": "OQMD"}, {"formula": "PdZn", "space_group": "P4/mmm", "share_of_atoms": 0.17, "formation_energy_eV_per_atom": -0.596, "structure_is_from": "the Materials Project"}], "energy_above_that_mixture_meV_per_atom": 6}, "structure": {"origin_choice": 2, "cell": {"a": 10.59, "c": 6.948}, "sites": [["Sr", "4a", 0, 0.75, 0.125], ["Pd", "8d", 0, 0, 0.5], ["Zn", "4b", 0, 0.25, 0.375], ["Zn", "32i", 0.1232, 0.0412, 0.1839]], "relaxed_in": "r²SCAN", "before_relaxation": {"source": "a calculated one from the Alexandria database", "space_group": "I4_1/amd", "origin_choice": 2, "cell": {"a": 10.727, "c": 7.046}, "sites": [["Sr", "4a", 0, 0.75, 0.125], ["Pd", "8d", 0, 0, 0.5], ["Zn", "4b", 0, 0.25, 0.375], ["Zn", "32i", 0.1225, 0.0419, 0.1826]]}}, "notes_on_the_results": {"notes": ["The relaxed crystal is itself among the listed phases, one from Alexandria.", "No lower state came from starting with parallel or opposed spins."]}, "run_times": {"relaxation_and_ground_state": ["The learned potential PET-MAD, first guess at the structure, which DFT may not use (24 atoms): 20 s on 4 vCPUs (AMD EPYC).", "r²SCAN single point, 2 runs (24 atoms): 26 s (96 k-points, light settings) and 36 s (32 k-points, spin-polarised) on 4 vCPUs (Intel Xeon).", "r²SCAN single point, 9 runs: from 17 s (24 atoms, 96 k-points, spin-polarised, light settings) to 72 s (48 atoms, 48 k-points, spin-polarised, light settings) on 16 vCPUs, summing to 5.2 min.", "r²SCAN relaxation (24 atoms, 96 k-points, 6 steps): 17 s on 16 vCPUs (Intel Xeon).", "r²SCAN single point with band energies (24 atoms, 160 k-points, bands at 81 k-points): 63 s on 16 vCPUs (Intel Xeon).", "Together these used 1.8 vCPU-hours."]}}